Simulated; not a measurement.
{"film": "amorphous In–Ga–Zn oxide (In:Ga:Zn = 3:2:1)", "defect": "one added H", "method": "Plane-wave PAW DFT in VASP 6.6.1, with the potentials In_d, Ga_d_GW, Zn, O and H, at 450 eV, in a periodic amorphous cell of about 72 metal atoms, made self-consistent at the one k-point (¼, ¼, ¼). Each run begins with a rough one in PBEsol, which in a charged cell gives a BRMIX warning, as it starts from neutral atoms. Every run is a single point at a structure that r²SCAN relaxed in our DFT code, in a cell that a learned potential had quenched. A defect's structure is a minimum from a search about one site. It needn't be the lowest there, nor its charge the stable one. The cell has one defect for about 100 O, and a uniform background cancels any charge. Its O are matched to the perfect film's by the least movement, which also names any vacant site, and a distance from the defect is from the nearest of that site and its H. r²SCAN and LAK are meta-GGAs, and HSE06 is a screened hybrid. A quadrupole coupling, as NMR sees it, is C_Q = eQV_zz/h, where V_zz is the largest principal value in size of the electric field gradient at the nucleus, with the atoms at rest and no spin. η is that tensor's asymmetry, from 0 to 1, and near 1 the sign of C_Q means little. Q is 2.85783 for ²H, −25.58 for ¹⁷O, 772 for ¹¹⁵In, 107 for ⁷¹Ga and 122 for ⁶⁷Zn, in mb (Pyykkö, Mol. Phys. 116, 1328, 2018), the last good to 8%. The cores are frozen, so their polarisation is left out. The atoms described are any H, any hydroxyl's O, the nearest metal to any H on metal and, where electrons are trapped, the nearby metal or pair of metals whose spheres gain most s electrons in r²SCAN. Beside an H, those must also match the metals that hold the electrons in our DFT code. If that leaves no O or no metal, the most changed one is added, which is that within 4 Å whose 1s level the defect moves most, up or down. In, Ga and Zn count as bonded to O within 2.65, 2.35 and 2.5 Å, and to H within 2.45, 2.2 and 2.25, and H to O within 1.3.", "film's_making": "The film is modelled by 8 cubic, periodic and stoichiometric cells of 174 atoms, with no surface and no hydrogen of their own. A learned potential cooled each from a melt, at 10 K/ps from 1,900 to 700 K, at no pressure. r²SCAN relaxed the cells to zero pressure, though a cube keeps a shear stress of about 1 GPa, and aged them: it put a vacancy (neutral, and +2) or a proton at each O, or a hydride beside each metal atom, relaxed, undid that and relaxed again, and kept any form that was over 0.04 eV lower with no O–O or metal–metal bond. A wider search can still find lower ones. A sputtered or ALD film isn't made so, and its structure may differ.", "known_errors": "Against PySCF's r²SCAN with all electrons in 11 small molecules, the gradients at In, Ga and Zn were on average 10 to 12% too small with the usual potentials, and 2 to 4% with semicore ones, which free the next s and p shells. With either they were about 4% too small at O, and 3% too large at H. In four cells of amorphous InGaZnO₄, semicore potentials raised In's by 10%, Ga's by 9% and Zn's by 4%. No value here is corrected for that. In five defects' cells with the usual potentials, a cutoff of 600 eV or four k-points moved an element's in r²SCAN by under 1% on average. No larger cell was tried, and no second code has repeated a film.", "lab_check": "Against seven measured couplings of Zn, Ga and O in crystalline oxides and hydroxides, r²SCAN's median miss was 20%, which misses our bar of 15%, LAK's 20% and HSE06's 18%. r²SCAN's were 20 to 26% too small at three Ga, 43% at the one Zn, and up to 17% too large at three O. With semicore potentials, which we tried afterwards, its median miss was 18%. We found none at In or H, or in a film.", "series": "Quadrupole couplings: added H atoms in amorphous In–Ga–Zn oxide (In:Ga:Zn = 3:2:1)", "cell": {"name": "cell 1, site 157", "atoms_with_no_defect": "In36 Ga24 Zn12 O102", "side_Å": 13.07, "film's_density_g/cm³": 6.15}, "charge": "+1", "hydrogen_is": "a hydroxyl", "atoms_within_4_Å_of_the_defect_or_described_below,_by_their_numbers_in_this_cell,_xyz_in_Å": "H 174: 0.00 0.00 0.00; O 73: -0.97 -0.06 -0.30; O 151: 1.54 -0.01 0.36; Ga 48: -1.05 -0.21 -2.16; O 125: -0.36 1.79 1.72; In 10: -2.22 1.19 0.78; O 157: 0.62 -1.03 -2.40; O 99: 0.01 -2.74 0.43; In 7: 2.47 0.37 -1.40; In 12: 1.91 -1.94 1.10; O 139: 0.44 -1.26 2.71; In 4: 1.98 1.98 1.27; In 0: -1.41 -2.06 1.82; Ga 54: -0.06 0.49 3.14; O 106: -2.00 -0.14 2.71; O 156: 2.54 2.35 -0.72; O 153: -1.26 1.28 -3.20; In 17: 0.52 -3.27 -1.60; O 137: -2.80 -0.81 -2.44; O 104: 1.72 1.17 3.22; O 110: 2.41 -3.06 -0.77", "about_this_form": ["The film doesn't go back once this defect is undone, so its changes include a lasting rearrangement."], "nuclei": [{"nucleus": "²H of atom 174", "is": "a hydroxyl's H", "neighbours_(and_how_many_O_each_metal_has)": "nearest O at 1.019 and 1.58 Å; its O has Ga at 1.87 Å (4 O), In at 2.07 Å (6 O)", "C_Q_MHz": {"r²SCAN": 0.152, "LAK": 0.149, "HSE06": 0.152}, "η": {"r²SCAN": 0.12, "LAK": 0.13, "HSE06": 0.12}}, {"nucleus": "¹⁷O of atom 73", "is": "a hydroxyl's O", "neighbours_(and_how_many_O_each_metal_has)": "Ga at 1.87 Å (4 O), In at 2.07 Å (6 O); H at 1.019 Å", "from_the_defect_Å": 1.02, "in_the_perfect_film": "Ga at 1.84 Å (4 O), In at 2.04 Å (6 O), In at 2.28 Å (6 O)", "moved_from_there_Å": 0.46, "in_the_perfect_film_in_r²SCAN": {"C_Q_MHz": 5.2, "η": 0.63}, "C_Q_MHz": {"r²SCAN": 5.27, "LAK": 5.06, "HSE06": 5.45}, "η": {"r²SCAN": 0.54, "LAK": 0.68, "HSE06": 0.5}}, {"nucleus": "¹¹⁵In of atom 10", "is": "the most changed metal within 4 Å", "neighbours": "O at 2.02, 2.07, 2.17, 2.22, 2.35 and 2.49 Å; nearest metal In at 3.09 Å", "from_the_defect_Å": 2.64, "in_the_perfect_film": "O at 2.04, 2.04, 2.17, 2.20, 2.34 and 2.49 Å; nearest metal In at 3.07 Å", "moved_from_there_Å": 0.12, "in_the_perfect_film_in_r²SCAN": {"C_Q_MHz": -355, "η": 0.59}, "C_Q_MHz": {"r²SCAN": 366, "LAK": 363, "HSE06": 383}, "η": {"r²SCAN": 0.97, "LAK": 0.97, "HSE06": 0.98}}], "other_atoms_within_4_Å": {"columns": "the atom (and its neighbours), its distance from the defect in Å, C_Q in MHz in the perfect film in r²SCAN, the same here in r²SCAN, LAK and HSE06, and η here in r²SCAN", "rows": ["O 151 (In3) 1.58 5.28 2.76 2.51 2.98 0.03", "Ga 48 (4 O) 2.41 19.6 20.1 20.2 20.9 0.61", "O 125 (In3Ga) 2.51 2.16 2.29 2.14 2.38 0.63", "O 157 (In2GaZn) 2.69 2.56 -2.54 -2.48 -2.61 0.92", "O 99 (In4) 2.77 -2.10 -2.21 -2.06 -2.31 0.85", "In 7 (5 O) 2.87 -340 -286 -285 -302 0.19", "In 12 (6 O) 2.94 205 193 192 201 0.13", "O 139 (In3Ga) 3.02 -3.31 -2.79 -2.67 -2.92 0.50", "In 4 (6 O) 3.07 286 291 289 306 0.75", "In 0 (5 O, was 6 O) 3.09 199 -274 -271 -291 0.92", "Ga 54 (5 O) 3.18 -3.2 3.2 3.3 3.4 0.63", "O 106 (In2Ga2) 3.37 -3.11 -2.78 -2.66 -2.87 0.50", "O 156 (In3) 3.53 4.64 4.95 4.49 5.25 0.16", "O 153 (InGaZn) 3.66 5.82 5.38 4.93 5.65 0.57", "In 17 (5 O) 3.68 -384 -403 -398 -428 0.20", "O 137 (InGa2) 3.80 -4.00 5.80 5.41 6.03 0.92", "O 104 (In3Ga) 3.84 3.17 3.38 3.08 3.64 0.23", "O 110 (In2Ga) 3.97 5.11 5.08 4.77 5.29 0.26"]}, "run_times": ["r²SCAN ground state, with core levels and field gradients, in VASP, 2 runs (174 to 175 atoms): 656 to 734 s each on 16 vCPUs (AMD EPYC).", "LAK ground state, with core levels and field gradients, in VASP (175 atoms): 578 s on 16 vCPUs (AMD EPYC).", "HSE06 ground state, with core levels and field gradients, in VASP (175 atoms): 2,844 s on 16 vCPUs (AMD EPYC)."]}